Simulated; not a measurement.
{"formula": "Zr4RhSi", "space_group": "I422", "property": "Bader charges", "method": {"name": "r²SCAN, with Bader's analysis of the density", "program": "our DFT code", "known_error": "In our tests on over 100 crystals, our DFT code's and VASP's mean charges of an element differed by 0.01 e in the median, and by about 0.3 e at most, in perchlorates, where our DFT code's match a calculation with all the electrons."}, "notes": ["A Bader charge is not an oxidation state: in a salt it's usually smaller, and in an alloy it also counts how the atoms share the space.", "Our own script averages the atoms' charges, and gives any maximum of the density on a bond between two like atoms of a non-metal or metalloid to those atoms.", "Electrons between the atoms, as in an electride, count as an atom's unless the density has a maximum there."], "values": {"mean_charges_e": {"Zr": 0.86, "Rh": -1.81, "Si": -1.61}, "mean_basin_volumes_Å3": {"Zr": 18.2, "Rh": 22.6, "Si": 21.4}}, "structure": {"cell": {"a": 6.587, "c": 5.388}, "sites": [["Zr", "8j", 0.1604, 0.6604, 0.25], ["Rh", "2a", 0, 0, 0], ["Si", "2b", 0, 0, 0.5]], "relaxed_in": "r²SCAN", "starting_structure": "a calculated one from the Alexandria database"}, "ground_state": {"method": "r²SCAN", "program": "our DFT code", "energy_above_hull_meV_per_atom": 28, "magnetic_order": "none"}, "run_times": {"this_property": ["Our DFT code, r²SCAN single point with Bader charges (6 atoms, 9×9×9 k-mesh): 22 s on 4 vCPUs (AMD EPYC)."]}}